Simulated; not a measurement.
{"material": "amorphous Si₀.₆Ta₀.₄O₁.₆N₀.₄ on monolayer MoTe₂", "family": "amorphous insulators on monolayer channels", "design": {"channel": "MoTe2", "host": "Si", "guest": "Ta", "share": 0.4, "nitrogen": 0.2}, "what": "one periodic stack of amorphous Si₀.₆Ta₀.₄O₁.₆N₀.₄ and monolayer MoTe₂, with two interfaces", "formula": "Mo12Ta20H8N20O84Si30Te24", "method": "A stack is periodic, with one perfect trigonal prismatic sheet of 12 formula units between the two faces of a film of the insulator. The film was melted and quenched alone by the learned potential PET-MAD, with every mass set to 25 u, and four hydrogens on each face, which extra anions balance (two H₂O in an oxide). Restraints kept it within 21 Å, the anions apart, and each hydrogen on an anion near its face. That potential, with D3's dispersion, laid the sheet on the film and set the stack's height. Then r²SCAN+rVV10 relaxed its atoms for up to about eight steps at Γ, and r²SCAN at one other k-point lined up the sheet and the film's middle by the potentials at their atoms. The insulator's edges are medians over 6 cells of the glass alone, which PET-MAD quenched and r²SCAN relaxed. They are from PBE0 with 1/ε∞ of exact exchange, in one snapshot of PET-MAD's zero-point and 300 K vibrations. The sheet is cut from the 2H crystal, as r²SCAN+rVV10 relaxes that. Its edges are the free sheet's in HSE06, each moved as spin–orbit coupling moves r²SCAN's. The code is our DFT code, but for the crystal, the spin–orbit shifts and the glass's ε∞, which are VASP's.", "check_against_measurements": {"summary": "This method failed its check, against 20 barriers for holes by photoemission on MoS₂ and WS₂ of one or more layers. A change of insulator was 1.31 eV off (root mean square), where 0.5 was allowed and predicting no change gives 1.28. The values were 1.0 eV off, and the worst, one each of TiO₂ and ZnO, 2.5 eV. Three changes of channel on silica were 0.95 eV off, against 0.57. Six conduction edges by internal photoemission were from 0.4 eV too low to 1.4 eV too high. These figures are from before hydrogen was tethered to the anions in the melt. The channel's gap, which the barrier for electrons subtracts, is unchecked, as are the density, the permittivity and the bonds.", "properties": {}}, "caveats": ["The barriers rest on the dipoles of the film's faces, which the potential and the assumed amount of hydrogen set, and the standard errors leave that out. The potential feels no long-range field, and nothing keeps a film unpolarised. So a stack's barriers are for the film's middle, between faces whose own can differ by 2 eV. An insulator that is grown on a sheet may meet it quite differently, and its screening of the sheet's gap isn't included.", "A stack has a gap if r²SCAN gives it over 0.3 eV at its one k-point. The others are averaged in, and the mean is unsound if they are the majority.", "By our own rule, a cell is partly crystallised if its cations' strongest Bragg peak is over half a perfect crystal's. Glassy ones have 0.15 to 0.4 of it, and some lie between.", "The hybrid's gaps of these glasses can miss those of real films by about 2 eV either way. Silica's is 9.9 eV against a measured 8.9 (Afanas'ev and Stesmans, 2000).", "The quick quench leaves defects in some films, such as molecules of water, or silicon with under four anions."], "against_photoemission": "This very pair wasn't compared. In the check's SiO₂ on multilayer MoTe₂, the insulator's conduction edge over the channel's valence edge is 0.28 eV below one group's measured value. Nitrogen moves the valence edge, and this design may miss by another amount.", "this_stack": {"electron_barrier_ev": 1.188, "hole_barrier_ev": 2.908, "r2scan_gap_at_one_k_point_ev": 1.527}, "mean_of_all_stacks": {"electron_barrier_ev": 0.957, "hole_barrier_ev": 3.138, "percent_with_a_gap": 93.75}, "partly_crystallised": false, "strongest_bragg_peak_of_the_cations": 0.175, "closest_pair_across_without_hydrogen": {"atoms": "Te–O", "angstrom": 3.13}, "hydrogens_on_no_anion": 0, "oxygens_with_two_or_more_hydrogens": 0, "silicons_with_under_four_anions": 0, "quench_ps": 13.8, "structure_from_learned_potential": {"lattice_angstrom": [[12.271, 0.0, 0.0], [-6.135, 10.627, 0.0], [0.0, 0.0, 27.59]], "sites_fractional": [["Mo", 0.1896, 0.6895, 0.0643], ["Te", 0.8569, 0.3566, 0.9984], ["Te", 0.8602, 0.358, 0.127], ["Mo", 0.3547, 0.0213, 0.0638], ["Te", 0.0237, 0.69, 0.9989], ["Te", 0.0226, 0.6885, 0.1298], ["Mo", 0.189, 0.1885, 0.064], ["Te", 0.8569, 0.8565, 1.0], ["Te", 0.8555, 0.8548, 0.1297], ["Mo", 0.3554, 0.5221, 0.0645], ["Te", 0.0221, 0.1874, 0.9987], ["Te", 0.0238, 0.1903, 0.1293], ["Mo", 0.5214, 0.8572, 0.0647], ["Te", 0.1907, 0.5237, 0.9985], ["Te", 0.189, 0.522, 0.1293], ["Mo", 0.5223, 0.356, 0.0636], ["Te", 0.1884, 0.0211, 0.9988], ["Te", 0.1898, 0.0224, 0.1294], ["Mo", 0.6891, 0.6888, 0.0645], ["Te", 0.3551, 0.3557, 0.9989], ["Te", 0.3558, 0.3546, 0.1294], ["Mo", 0.8564, 0.0231, 0.0649], ["Te", 0.521, 0.6899, 0.0], ["Te", 0.5228, 0.691, 0.1289], ["Mo", 0.6898, 0.1905, 0.0637], ["Te", 0.3555, 0.8554, 0.9989], ["Te", 0.3549, 0.8564, 0.1299], ["Mo", 0.8572, 0.524, 0.0636], ["Te", 0.522, 0.1884, 0.9987], ["Te", 0.5213, 0.1887, 0.1278], ["Mo", 0.0231, 0.8554, 0.0647], ["Te", 0.6896, 0.5223, 0.9988], ["Te", 0.6894, 0.5214, 0.1291], ["Mo", 0.0251, 0.3563, 0.063], ["Te", 0.6895, 0.0227, 0.0001], ["Te", 0.6891, 0.0245, 0.1295], ["O", 0.6876, 0.1618, 0.6759], ["O", 0.8605, 0.0841, 0.6452], ["N", 0.5884, 0.8687, 0.503], ["O", 0.1375, 0.5061, 0.4321], ["O", 0.1086, 0.1793, 0.6543], ["Si", 0.6508, 0.9085, 0.562], ["N", 0.5254, 0.8375, 0.6032], ["O", 0.0102, 0.8571, 0.4876], ["Ta", 0.8939, 0.0503, 0.4244], ["O", 0.8801, 0.5702, 0.5807], ["Si", 0.2317, 0.7941, 0.8396], ["O", 0.0106, 0.2168, 0.453], ["N", 0.9361, 0.1134, 0.7288], ["Ta", 0.0302, 0.1397, 0.7875], ["O", 0.5341, 0.4537, 0.423], ["N", 0.653, 0.6802, 0.8958], ["Si", 0.3599, 0.6983, 0.8286], ["N", 0.2289, 0.3838, 0.2685], ["Si", 0.5686, 0.4268, 0.3689], ["Ta", 0.1733, 0.8968, 0.4749], ["Si", 0.6497, 0.8495, 0.3645], ["O", 0.3074, 0.47, 0.3702], ["Si", 0.8207, 0.3283, 0.2527], ["Si", 0.7769, 0.616, 0.5768], ["Si", 0.9728, 0.0734, 0.6726], ["Ta", 0.4428, 0.1028, 0.5377], ["O", 0.6447, 0.4888, 0.571], ["O", 0.4644, 0.9028, 0.2754], ["N", 0.7078, 0.0672, 0.5577], ["Ta", 0.1758, 0.3821, 0.4133], ["N", 0.2597, 0.9361, 0.8226], ["O", 0.2977, 0.6739, 0.5612], ["Si", 0.1873, 0.525, 0.5686], ["O", 0.9134, 0.2722, 0.2578], ["O", 0.3609, 0.6929, 0.44], ["N", 0.514, 0.4801, 0.3235], ["O", 0.5822, 0.3787, 0.7635], ["Si", 0.1754, 0.6159, 0.7458], ["O", 0.1682, 0.44, 0.5217], ["O", 0.9413, 0.5021, 0.6621], ["N", 0.2551, 0.7132, 0.7916], ["O", 0.7506, 0.0789, 0.4319], ["O", 0.9669, 0.2447, 0.5575], ["Si", 0.6547, 0.4482, 0.7109], ["N", 0.5441, 0.1884, 0.5957], ["O", 0.7061, 0.0341, 0.7691], ["O", 0.4524, 0.284, 0.5338], ["O", 0.2626, 0.9165, 0.2511], ["Si", 0.5838, 0.4969, 0.2676], ["Si", 0.9311, 0.8092, 0.643], ["O", 0.7884, 0.2433, 0.5025], ["O", 0.7375, 0.5766, 0.2707], ["O", 0.6178, 0.7482, 0.4089], ["O", 0.4813, 0.1181, 0.2547], ["Ta", 0.9485, 0.6189, 0.8159], ["O", 0.4794, 0.5647, 0.4918], ["O", 0.2148, 0.6798, 0.6931], ["O", 0.8952, 0.4786, 0.2519], ["O", 0.6654, 0.8946, 0.6872], ["O", 0.4196, 0.9371, 0.5473], ["O", 0.5339, 0.1132, 0.481], ["Ta", 0.2534, 0.3251, 0.6303], ["O", 0.3355, 0.7742, 0.8728], ["O", 0.3765, 0.6671, 0.3028], ["Si", 0.8256, 0.222, 0.5576], ["O", 0.133, 0.0693, 0.7749], ["O", 0.3669, 0.4101, 0.7787], ["O", 0.9917, 0.7389, 0.6754], ["O", 0.3155, 0.5493, 0.8339], ["Ta", 0.1024, 0.2547, 0.519], ["Ta", 0.8397, 0.531, 0.3113], ["O", 0.3563, 0.2445, 0.6329], ["O", 0.6545, 0.9744, 0.8772], ["O", 0.0549, 0.5176, 0.58], ["O", 0.9283, 0.4809, 0.3589], ["O", 0.2339, 0.283, 0.5621], ["Si", 0.3923, 0.985, 0.2834], ["Si", 0.303, 0.8298, 0.6819], ["Si", 0.2144, 0.6636, 0.4317], ["N", 0.1848, 0.7526, 0.4681], ["O", 0.218, 0.4586, 0.6135], ["O", 0.1363, 0.3085, 0.8069], ["O", 0.7016, 0.2574, 0.2151], ["N", 0.2518, 0.3271, 0.4618], ["N", 0.3745, 0.0157, 0.3401], ["O", 0.7208, 0.4981, 0.3621], ["Si", 0.516, 0.4672, 0.7684], ["O", 0.5087, 0.7713, 0.8115], ["O", 0.7909, 0.6923, 0.6289], ["O", 0.7449, 0.8098, 0.813], ["O", 0.2991, 0.8387, 0.6237], ["Si", 0.704, 0.6755, 0.8393], ["O", 0.5553, 0.3591, 0.2449], ["Ta", 0.1744, 0.9358, 0.768], ["O", 0.9482, 0.9297, 0.6753], ["N", 0.6395, 0.3631, 0.6602], ["Ta", 0.5156, 0.342, 0.6029], ["N", 0.4928, 0.5481, 0.2419], ["Si", 0.0674, 0.5901, 0.341], ["O", 0.024, 0.041, 0.3874], ["O", 0.5799, 0.5716, 0.811], ["O", 0.0261, 0.5927, 0.7473], ["Si", 0.9422, 0.6011, 0.6996], ["O", 0.5272, 0.8725, 0.3653], ["O", 0.0307, 0.0753, 0.5297], ["Si", 0.5974, 0.2565, 0.2547], ["O", 0.1954, 0.4953, 0.7508], ["Si", 0.5257, 0.8112, 0.6639], ["N", 0.0277, 0.1185, 0.2867], ["O", 0.1085, 0.5037, 0.3085], ["O", 0.5057, 0.2762, 0.3606], ["O", 0.087, 0.7046, 0.8595], ["Si", 0.2561, 0.4421, 0.791], ["O", 0.0117, 0.6718, 0.3119], ["N", 0.9078, 0.065, 0.8354], ["Si", 0.6734, 0.2539, 0.6346], ["O", 0.4605, 0.4758, 0.619], ["O", 0.8049, 0.5444, 0.7259], ["O", 0.8463, 0.9329, 0.4707], ["O", 0.2589, 0.9145, 0.7121], ["N", 0.0738, 0.2672, 0.3585], ["O", 0.771, 0.8894, 0.5692], ["O", 0.8033, 0.7097, 0.5326], ["Ta", 0.6622, 0.0697, 0.4876], ["Ta", 0.3767, 0.5113, 0.3005], ["O", 0.7925, 0.9603, 0.3674], ["Ta", 0.0733, 0.3386, 0.2945], ["O", 0.7143, 0.3123, 0.2972], ["Si", 0.9219, 0.4764, 0.6039], ["O", 0.8161, 0.6437, 0.8373], ["Ta", 0.9135, 0.8944, 0.5343], ["O", 0.8982, 0.4621, 0.8284], ["O", 0.3941, 0.2159, 0.4437], ["Si", 0.4616, 0.5295, 0.6733], ["Si", 0.488, 0.8114, 0.3097], ["O", 0.4465, 0.8637, 0.6941], ["Si", 0.3809, 0.8164, 0.5819], ["O", 0.4717, 0.6654, 0.6758], ["Ta", 0.7364, 0.9587, 0.8233], ["O", 0.3208, 0.42, 0.6895], ["Si", 0.0956, 0.1409, 0.3446], ["Ta", 0.42, 0.3602, 0.4735], ["O", 0.2689, 0.0206, 0.5247], ["O", 0.2239, 0.9897, 0.4187], ["Ta", 0.5122, 0.7137, 0.4639], ["O", 0.995, 0.875, 0.5918], ["O", 0.2369, 0.1651, 0.341], ["O", 0.024, 0.7915, 0.7747], ["O", 0.6194, 0.8019, 0.3074], ["N", 0.5695, 0.5273, 0.7109], ["Ta", 0.3479, 0.1246, 0.3762], ["N", 0.8111, 0.3174, 0.6002], ["Ta", 0.7568, 0.0664, 0.7013], ["O", 0.1835, 0.6824, 0.375], ["H", 0.934, 0.0555, 0.2857], ["H", 0.0702, 0.0993, 0.2592], ["H", 0.4697, 0.5448, 0.2068], ["H", 0.1901, 0.8505, 0.2673], ["H", 0.7169, 0.73, 0.9217], ["H", 0.6728, 0.0019, 0.9107], ["H", 0.5863, 0.5971, 0.9096], ["H", 0.534, 0.7106, 0.8026]]}, "structure_after_r2scan": {"lattice_angstrom": [[12.271, 0.0, 0.0], [-6.135, 10.627, 0.0], [0.0, 0.0, 27.59]], "sites_fractional": [["Mo", 0.2055, 0.7289, 0.0613], ["Te", 0.8722, 0.397, 0.9957], ["Te", 0.8741, 0.3968, 0.1253], ["Mo", 0.3684, 0.0601, 0.0608], ["Te", 0.0386, 0.7294, 0.9962], ["Te", 0.0387, 0.7296, 0.1267], ["Mo", 0.2043, 0.2276, 0.0608], ["Te", 0.8706, 0.8951, 0.9965], ["Te", 0.871, 0.8956, 0.1267], ["Mo", 0.3686, 0.5607, 0.0617], ["Te", 0.0376, 0.2283, 0.9957], ["Te", 0.0382, 0.2288, 0.1261], ["Mo", 0.5367, 0.8976, 0.0616], ["Te", 0.205, 0.5627, 0.9955], ["Te", 0.2037, 0.5619, 0.1271], ["Mo", 0.5369, 0.3961, 0.0611], ["Te", 0.2034, 0.0611, 0.9954], ["Te", 0.2039, 0.0619, 0.1267], ["Mo", 0.7044, 0.7282, 0.0617], ["Te", 0.3706, 0.396, 0.9958], ["Te", 0.3695, 0.3936, 0.1264], ["Mo", 0.8705, 0.0619, 0.0613], ["Te", 0.5355, 0.7292, 0.9977], ["Te", 0.5368, 0.7298, 0.1263], ["Mo", 0.7054, 0.2303, 0.0611], ["Te", 0.3706, 0.8954, 0.9955], ["Te", 0.3704, 0.896, 0.1271], ["Mo", 0.872, 0.563, 0.0614], ["Te", 0.5367, 0.2287, 0.9961], ["Te", 0.5354, 0.2277, 0.125], ["Mo", 0.038, 0.8961, 0.0613], ["Te", 0.705, 0.5615, 0.9967], ["Te", 0.7041, 0.5612, 0.1269], ["Mo", 0.0395, 0.3965, 0.0606], ["Te", 0.7044, 0.0633, 0.9969], ["Te", 0.7046, 0.0638, 0.1267], ["O", 0.6848, 0.1531, 0.6766], ["O", 0.8562, 0.0756, 0.647], ["N", 0.5885, 0.8624, 0.5039], ["O", 0.1352, 0.5008, 0.4343], ["O", 0.1039, 0.169, 0.6556], ["Si", 0.65, 0.9008, 0.5628], ["N", 0.5239, 0.829, 0.6043], ["O", 0.0071, 0.8488, 0.4874], ["Ta", 0.8925, 0.0437, 0.4251], ["O", 0.878, 0.5621, 0.5787], ["Si", 0.206, 0.7582, 0.8376], ["O", 0.0091, 0.2094, 0.4544], ["N", 0.9288, 0.098, 0.7305], ["Ta", 0.0193, 0.1205, 0.7903], ["O", 0.5285, 0.446, 0.4251], ["N", 0.6633, 0.7017, 0.8909], ["Si", 0.3484, 0.6789, 0.8291], ["N", 0.2315, 0.3853, 0.2705], ["Si", 0.5652, 0.4205, 0.3709], ["Ta", 0.1718, 0.8896, 0.477], ["Si", 0.6479, 0.8398, 0.3664], ["O", 0.3123, 0.4696, 0.3735], ["Si", 0.8238, 0.33, 0.2529], ["Si", 0.7745, 0.6077, 0.5759], ["Si", 0.9673, 0.0627, 0.6741], ["Ta", 0.4415, 0.0928, 0.5389], ["O", 0.6422, 0.4802, 0.5703], ["O", 0.47, 0.9033, 0.2777], ["N", 0.7062, 0.0588, 0.558], ["Ta", 0.178, 0.3804, 0.4143], ["N", 0.2256, 0.8992, 0.8237], ["O", 0.2965, 0.6642, 0.5621], ["Si", 0.1855, 0.5159, 0.5695], ["O", 0.9143, 0.2718, 0.2596], ["O", 0.3598, 0.6882, 0.4418], ["N", 0.5112, 0.4735, 0.3251], ["O", 0.5831, 0.3719, 0.765], ["Si", 0.1707, 0.596, 0.744], ["O", 0.1679, 0.4314, 0.5226], ["O", 0.9339, 0.4919, 0.6609], ["N", 0.25, 0.6943, 0.7893], ["O", 0.7489, 0.0715, 0.4313], ["O", 0.9663, 0.2365, 0.5577], ["Si", 0.6534, 0.4392, 0.712], ["N", 0.5428, 0.1799, 0.597], ["O", 0.6987, 0.0219, 0.7703], ["O", 0.4511, 0.2725, 0.5362], ["O", 0.2675, 0.9159, 0.2525], ["Si", 0.5837, 0.4946, 0.2696], ["Si", 0.9291, 0.8003, 0.6422], ["O", 0.7867, 0.2334, 0.5027], ["O", 0.7371, 0.5733, 0.2744], ["O", 0.6132, 0.7363, 0.4101], ["O", 0.4862, 0.1179, 0.2566], ["Ta", 0.9174, 0.5828, 0.8085], ["O", 0.4751, 0.5572, 0.4942], ["O", 0.2125, 0.661, 0.6914], ["O", 0.8994, 0.4802, 0.2545], ["O", 0.6634, 0.8845, 0.6881], ["O", 0.4184, 0.9279, 0.5486], ["O", 0.5293, 0.1014, 0.4816], ["Ta", 0.248, 0.314, 0.6311], ["O", 0.3106, 0.7448, 0.8728], ["O", 0.3717, 0.6656, 0.306], ["Si", 0.8243, 0.2125, 0.558], ["O", 0.113, 0.0419, 0.7772], ["O", 0.3614, 0.3931, 0.7783], ["O", 0.991, 0.7293, 0.6735], ["O", 0.3071, 0.5307, 0.8337], ["Ta", 0.1022, 0.2466, 0.5191], ["Ta", 0.8373, 0.5252, 0.3141], ["O", 0.3558, 0.2396, 0.6345], ["O", 0.6411, 0.956, 0.8773], ["O", 0.0532, 0.5097, 0.5799], ["O", 0.925, 0.4736, 0.3624], ["O", 0.2363, 0.2777, 0.5627], ["Si", 0.3967, 0.9846, 0.2846], ["Si", 0.2977, 0.8133, 0.6828], ["Si", 0.2128, 0.6581, 0.4348], ["N", 0.1846, 0.7457, 0.4731], ["O", 0.2145, 0.4492, 0.6147], ["O", 0.1316, 0.2897, 0.8089], ["O", 0.7055, 0.2603, 0.2152], ["N", 0.2496, 0.3175, 0.4624], ["N", 0.3761, 0.0116, 0.3419], ["O", 0.7174, 0.4909, 0.3651], ["Si", 0.5119, 0.4559, 0.7694], ["O", 0.499, 0.7542, 0.8141], ["O", 0.7889, 0.6825, 0.6285], ["O", 0.7389, 0.7968, 0.8032], ["O", 0.2964, 0.8278, 0.6247], ["Si", 0.6995, 0.6706, 0.8355], ["O", 0.5557, 0.3585, 0.2456], ["Ta", 0.1518, 0.9075, 0.7676], ["O", 0.9446, 0.9191, 0.6751], ["N", 0.6401, 0.3559, 0.661], ["Ta", 0.5144, 0.3352, 0.6035], ["N", 0.4972, 0.5522, 0.2448], ["Si", 0.0638, 0.5843, 0.3451], ["O", 0.0239, 0.0374, 0.3884], ["O", 0.5688, 0.5611, 0.8119], ["O", 0.0225, 0.5741, 0.7449], ["Si", 0.9417, 0.5928, 0.6986], ["O", 0.5292, 0.869, 0.3679], ["O", 0.0323, 0.068, 0.5307], ["Si", 0.6001, 0.2573, 0.2544], ["O", 0.187, 0.4733, 0.7504], ["Si", 0.5239, 0.8015, 0.6649], ["N", 0.0315, 0.1181, 0.2878], ["O", 0.1079, 0.4987, 0.3133], ["O", 0.5034, 0.2701, 0.3628], ["O", 0.0597, 0.6534, 0.8507], ["Si", 0.2488, 0.4225, 0.7915], ["O", 0.0087, 0.6663, 0.3162], ["N", 0.8939, 0.045, 0.8373], ["Si", 0.6722, 0.2453, 0.6351], ["O", 0.4636, 0.4706, 0.6191], ["O", 0.8061, 0.5372, 0.728], ["O", 0.844, 0.9263, 0.4718], ["O", 0.2471, 0.8907, 0.714], ["N", 0.0773, 0.2652, 0.3601], ["O", 0.7713, 0.883, 0.5702], ["O", 0.7988, 0.7021, 0.5322], ["Ta", 0.6612, 0.0624, 0.4872], ["Ta", 0.3786, 0.5125, 0.3019], ["O", 0.7917, 0.9481, 0.369], ["Ta", 0.0745, 0.3361, 0.2957], ["O", 0.7166, 0.3143, 0.2976], ["Si", 0.9183, 0.4676, 0.6024], ["O", 0.8024, 0.6268, 0.8353], ["Ta", 0.912, 0.8865, 0.5339], ["O", 0.8512, 0.4224, 0.8174], ["O", 0.3931, 0.2075, 0.4465], ["Si", 0.461, 0.5208, 0.6735], ["Si", 0.4869, 0.8086, 0.3125], ["O", 0.4422, 0.851, 0.6953], ["Si", 0.3792, 0.8066, 0.583], ["O", 0.4695, 0.6557, 0.6773], ["Ta", 0.7235, 0.939, 0.8236], ["O", 0.3202, 0.411, 0.6893], ["Si", 0.0971, 0.1382, 0.346], ["Ta", 0.4172, 0.3514, 0.4757], ["O", 0.2671, 0.0116, 0.5275], ["O", 0.2248, 0.9815, 0.4207], ["Ta", 0.5095, 0.7051, 0.4656], ["O", 0.9942, 0.8652, 0.5912], ["O", 0.238, 0.1604, 0.3428], ["O", 0.0021, 0.7623, 0.7701], ["O", 0.6142, 0.7917, 0.3096], ["N", 0.5668, 0.5166, 0.7118], ["Ta", 0.3473, 0.1179, 0.3781], ["N", 0.8086, 0.3088, 0.5997], ["Ta", 0.7511, 0.0556, 0.7031], ["O", 0.1797, 0.6793, 0.3789], ["H", 0.9378, 0.055, 0.2855], ["H", 0.0765, 0.1022, 0.2603], ["H", 0.4824, 0.5638, 0.2097], ["H", 0.1935, 0.8522, 0.2688], ["H", 0.7319, 0.7461, 0.916], ["H", 0.6719, 0.0064, 0.9065], ["H", 0.5841, 0.6341, 0.907], ["H", 0.522, 0.6929, 0.8035]]}, "definitions": "The barrier for holes is the channel's valence edge less the insulator's, and that for electrons is the insulator's conduction edge less the channel's. By our own rule, the glass's valence edge passes over one filled level for every 20 anions, which in oxides usually puts it 0.2 to 0.7 eV under the highest, and with nitrogen can put it further. Its conduction edge passes over up to as many empty levels that are spread over fewer than ten atoms.", "run_times": ["r²SCAN and HSE06 on the channel in our DFT code, 2 runs (3 to 12 atoms): 17 to 235 s each on 16 vCPUs (AMD EPYC, Intel Xeon).", "melt, quench and vibrations of the glass with PET-MAD, 6 runs (105 atoms): 845 to 952 s each on 4 vCPUs (Intel Xeon).", "r²SCAN relaxation of the glass in our DFT code, 6 runs (105 atoms): 141 to 367 s each on 16 vCPUs (AMD EPYC, Intel Xeon).", "levels of the glass in our DFT code, once with HSE06 and twice with dielectric-dependent PBE0, 6 runs (105 atoms): 187 to 433 s each on 16 vCPUs (AMD EPYC, Intel Xeon).", "melt and quench of the film with PET-MAD, 16 runs (162 atoms): 2,442 to 3,248 s each on 4 vCPUs (AMD EPYC).", "relaxation of the sheet on the film with PET-MAD and D3, 16 runs (198 atoms): 333 to 951 s each on 4 vCPUs (AMD EPYC, Intel Xeon).", "r²SCAN+rVV10 relaxation of the stack in our DFT code, 16 runs (198 atoms): 106 to 210 s each on 16 vCPUs (AMD EPYC, Intel Xeon)."]}